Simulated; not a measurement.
{"formula": "Ba4AgAuO", "space_group": "Cmcm", "property": "plasma frequency and Fermi velocity", "method": {"name": "r²SCAN", "program": "The DFT code and BoltzTraP2 26.3.1", "known_error": "In our tests on 28 metals, its plasma frequencies missed the measured ones by 13% in the median and were mostly too high, most of all in the magnets Fe and FeSn, at 1.7 and 2.6 times the measured."}, "notes": ["BoltzTraP2 interpolated the bands from 3484 irreducible k-points. The sums over the Fermi surface are at 300 K, without spin–orbit coupling. The plasma frequency is Drude's, unscreened. All electrons are taken to have one mean free path λ, which isn't calculated. Correlations that make electrons heavier are left out."], "structure": {"cell": {"a": 7.424, "b": 17.789, "c": 7.411}, "sites": [["Ba", "4c", 0, 0.061, 0.25], ["Ba", "4c", 0, 0.42, 0.25], ["Ba", "8d", 0.25, 0.25, 0], ["Ag", "4c", 0, 0.616, 0.25], ["Au", "4c", 0, 0.8783, 0.25], ["O", "4c", 0, 0.2748, 0.25]], "relaxed_in": "r²SCAN", "starting_structure": "a calculated one from the Alexandria database"}, "values": {"plasma_frequency_eV": 2.21, "rms_fermi_velocity_1e5_m_per_s": 3.2, "resistivity_times_mean_free_path_1e-16_ohm_m2": 35.4, "lowest_plasma_frequency_eV": 1.54, "highest_plasma_frequency_eV": 2.49, "resistivity_times_mean_free_path_along_best_axis_1e-16_ohm_m2": 28.7, "resistivity_times_mean_free_path_along_worst_axis_1e-16_ohm_m2": 65.1}, "ground_state": {"method": "r²SCAN", "program": "dft", "energy_above_hull_meV_per_atom": 51, "magnetic_order": "none"}, "notes_on_the_results": {"notes": ["The plasma frequency is 2.49 eV along a, 2.47 along c and 1.54 along b, with a root mean square of 2.21. On their own k-mesh, these sums have 0.64 states per eV and atom at the Fermi level.", "The resistivity times λ is 28.7 × 10⁻¹⁶ Ω m² along a, 29.0 along c and 65.1 along b, with a harmonic mean of 35.4."]}, "run_times": {"this_property": ["r²SCAN single point with band energies, 15 runs (14 atoms, 120 k-points): from 15 s (bands at 36 k-points) to 76 s (bands at 871 k-points) on 16 vCPUs (AMD EPYC), summing to 12 min.", "BoltzTraP2, band interpolation and Boltzmann transport, 5 runs (14 atoms, 10 bands): from 2 s (36 irreducible k-points) to 12 s (1,400 irreducible k-points) on 4 vCPUs (AMD EPYC), summing to 23 s.", "BoltzTraP2, band interpolation and Boltzmann transport (14 atoms, 10 bands, 3,484 irreducible k-points): 42 s on 32 vCPUs (AMD EPYC).", "Together these used 3.5 vCPU-hours."]}}